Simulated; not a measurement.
{"formula": "MnO", "space_group": "Fm-3m", "property": "the optical frequencies, with the atoms that move in each", "method": {"name": "lattice dynamics at Γ, starting from the crystal as relaxed in MS2", "program": "VASP 6.6.1", "run_in": "MS2", "as_run": ["VASP calculated the vibrations at Γ from displacements in MS2, for the relaxed crystal, in its magnetic order and averaged over that order's domains."], "in_general": "The harmonic frequencies at the zone centre of the primitive cell are calculated in the ground state's own method and magnetic order, for a metal or an insulator. They leave out the longitudinal shift, anharmonicity and the rest of the zone, so they can't show that a crystal is stable. Against 15 or more crystals' measurements, r²SCAN's and HSE06's highest frequency was typically 2 or 3% off, more if soft. Our DFT code gives the force constants, or VASP the forces on displaced atoms, from which our own scripts take them. The scripts impose the crystal's symmetry and the acoustic sum rule, and find the modes."}, "notes": ["VASP calculated the vibrations at Γ from displacements in MS2, for the relaxed crystal, in its magnetic order and averaged over that order's domains."], "structure": {"cell": {"a": 4.408}, "sites": [["Mn", "4a", 0, 0, 0], ["O", "4b", 0.5, 0.5, 0.5]], "relaxed_in": "MS2", "starting_structure": "a measured one from the Crystallography Open Database"}, "values": {"lowest_optical_vibration_at_Γ_in_cm⁻¹": 222, "highest_vibration_at_Γ_without_the_longitudinal_shift_in_cm⁻¹": 222}, "notes_on_the_results": {"notes": ["Optical vibrations at Γ in cm⁻¹: 222 (×3). Its kinetic energy is 77% O and 23% Mn. In a polar crystal these are the transverse frequencies.", "Each element's frequency in cm⁻¹, if one of its atoms moved in every primitive cell, all in step, with the other atoms held, as a root mean square over sites and directions: Mn 105 and O 195. That leaves out the forces between an atom and its own copies, the nearest 3.1 Å away, so an atom that moved alone could be far faster. The root mean square of all the frequencies at Γ, with the three acoustic ones as zero, is 157 cm⁻¹."]}, "run_times": {"this_calculation": ["VASP, MS2 forces in one displaced cell for Γ phonons, 4 runs (4 atoms, 432 k-points, spin-polarised): 2.2 to 2.4 min each on 16 vCPUs (Intel Xeon), summing to 9.2 min."]}}